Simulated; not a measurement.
{"formula": "Zn4Te3Se", "space_group": "P-43m", "property": "orbital make-up of the electronic states", "method": {"name": "r²SCAN+rVV10, with Löwdin's projections of the states", "program": "our DFT code", "known_error": "In our tests on 61 crystals, our DFT code and VASP agreed within 0.05 eV on a centre and 1 point on a share nine times in ten, but another choice of orbitals often changes a share by 10 to 60% of itself, and typically moves a centre by 0.1 eV, or by 0.3 for an early metal's d and 0.7 for a metal's p."}, "notes": ["Our DFT code projects the states on free atoms' orbitals, made orthogonal by Löwdin's method, and our own script averages over energy, so counts and shares are approximate.", "A shell's centre is the mean energy of the middle 80% of its filled states, over all its element's atoms, and its marks are the means around their 10% and 90% points. Its count includes its share of the bonds, so a formally empty shell has one too.", "In our tests against measurement (in arXiv:1505.05245 and arXiv:2007.11150), r²SCAN put the d states of Zn and Cd 1.6 to 3.2 eV too high.", "Energies are from the valence-band top, and states are counted down to −17 eV. A shell may have gaps between its marks, so its centre is a mean and needn't be a level. Weight in a distant band can pull a mark far out, and the centre too.", "The shares of the highest filled and the lowest empty state are means over any states that are degenerate with them. Those within 0.3 eV can differ, since a flatter band nearby can outweigh that state.", "These states are calculated without spin–orbit coupling, which would split Se 4p and Te 5p.", "The remaining notes are on the crystal's structure and ground state.", "The gap in r²SCAN+rVV10 is typically 20 to 30% too narrow, by our tests.", "With spin–orbit coupling a gap in r²SCAN+rVV10 is usually too narrow, so it needn't be nearer the real one than the gap without."], "caution": "Some of these results are doubtful; see the notes after them.", "structure": {"cell": {"a": 5.974}, "sites": [["Zn", "4e", 0.2406, 0.2406, 0.2406], ["Te", "3c", 0, 0.5, 0.5], ["Se", "1a", 0, 0, 0]], "relaxed_in": "r²SCAN+rVV10", "starting_structure": "an ordered model of a disordered alloy, made by putting other elements into a structure from the Materials Project or the Crystallography Open Database and relaxing it with the learned potential PET-OMat"}, "values": {"filled_shells": {"Zn 3d": {"electrons_per_atom": 10.0, "centre_eV": -6.86, "lower_mark_eV": -7.0, "upper_mark_eV": -6.6}, "Te 5s": {"electrons_per_atom": 1.9, "centre_eV": -11.15, "lower_mark_eV": -11.6, "upper_mark_eV": -7.7}, "Te 5p": {"electrons_per_atom": 5.1, "centre_eV": -2.41, "lower_mark_eV": -5.3, "upper_mark_eV": -0.7}, "Se 4p": {"electrons_per_atom": 5.1, "centre_eV": -2.96, "lower_mark_eV": -5.6, "upper_mark_eV": -1.4}}, "shares_within_0.3_eV_of_the_valence_band_top_percent": {"Te 5p": 77, "Se 4p": 14, "Zn 3d": 5, "the rest": 4}, "shares_within_0.3_eV_of_the_conduction_band_bottom_percent": {"Te 5p": 16, "Te 5s": 6, "Se 4p": 2, "the rest": 76}, "shares_of_the_highest_filled_state_percent": {"Te 5p": 77, "Se 4p": 15, "Zn 3d": 5, "the rest": 2}, "shares_of_the_lowest_empty_state_percent": {"Te 5s": 21, "the rest": 79}}, "ground_state": {"method": "r²SCAN+rVV10", "program": "our DFT code", "energy_above_hull_meV_per_atom": 18, "magnetic_order": "none"}, "notes_on_the_results": {"notes": ["The rest of the states lies in shells that aren't named, such as most elements' outer s, or in no orbital, as between the atoms. At the conduction-band bottom it is so large that the named shells are a poor description. Most metals' empty p shells aren't projected on, so their neighbours' counts and shares take in part of that weight."]}, "run_times": {"this_property": ["Our DFT code, r²SCAN+rVV10 single point with density of states (8 atoms, 5×5×5 k-mesh, 10×10×10 k-mesh for the density of states): 10 s on 16 vCPUs (AMD EPYC)."]}}